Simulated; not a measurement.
{"formula": "Ba3NpF10", "space_group": "Cmcm", "property": "electric field gradients and quadrupole couplings", "method": {"name": "r²SCAN+U (U = 1 eV on Np)", "program": "dft", "known_error": "In our tests on 74 crystals, none a known magnet or with a U, 83 quadrupole couplings lay typically 10% from the measured ones, but small ones can be far off, and in four salts with nearly degenerate d orbitals Fe's Mössbauer splittings were mostly 1.6 to 3 times too large."}, "notes": ["The gradients are for atoms at rest. Vzz is the tensor's principal value of largest size. A coupling is the size of eQVzz/h, for the isotope's tabulated quadrupole moment Q (Stone, IAEA, INDC(NDS)-0833, 2021). A site's number counts its element's sites in the structure's order.", "Spin–orbit coupling is left out, which can move the gradients at and beside Np. In our tests it moved some heavy elements' by next to nothing, and Bi's in Bi₂Se₃ by over half.", "The gradients are those of the magnetic state, whose order, uneven filling of the orbitals or slight distortion can give a site a gradient or an asymmetry that the structure's symmetry forbids. Where it makes a site's atoms differ, the largest is given. An NQR line leaves out the hyperfine field of that order, which would split it.", "The remaining notes are on the crystal's structure and ground state.", "The ground state's moments on neptunium are the spins alone, without the orbital moments that spin–orbit coupling brings. The real moments on neptunium, and their order, may be quite different, or they may vanish.", "r²SCAN+U can choose the wrong magnetic order, or give one to a crystal that really has none."], "caution": "Some of these results are doubtful; see the notes after them.", "values": {"sites": {"Ba1": {"Vzz_1e21_V_per_m2": -4.98, "asymmetry": 0.26, "Vzz_axis": "along c", "isotope": "137Ba", "quadrupole_coupling_size_MHz": 28.4, "highest_NQR_line_MHz": 14.4}, "Ba2": {"Vzz_1e21_V_per_m2": -6.19, "asymmetry": 0.6, "Vzz_axis": "at 27° to its shortest bond (to F)", "isotope": "137Ba", "quadrupole_coupling_size_MHz": 35.3, "highest_NQR_line_MHz": 18.7}, "Np": {"Vzz_1e21_V_per_m2": null}, "F1": {"Vzz_1e21_V_per_m2": -0.99, "asymmetry": 0.9}, "F2": {"Vzz_1e21_V_per_m2": -2.76, "asymmetry": 0.97}, "F3": {"Vzz_1e21_V_per_m2": 2.63, "asymmetry": 0.54}, "F4": {"Vzz_1e21_V_per_m2": 2.37, "asymmetry": 0.45}}}, "structure": {"cell": {"a": 11.146, "b": 13.416, "c": 6.28}, "sites": [["Ba", "4c", 0, 0.1092, 0.25], ["Ba", "8g", 0.2164, 0.3898, 0.25], ["Np", "4c", 0, 0.6803, 0.25], ["F", "8e", 0.1361, 0, 0], ["F", "8f", 0, 0.4003, 0.0538], ["F", "8g", 0.1704, 0.5893, 0.25], ["F", "16h", 0.1236, 0.227, 0.5286]], "relaxed_in": "r²SCAN+U (U = 1 eV on Np)", "starting_structure": "a guess, made by putting other elements into another crystal's structure, and relaxing or resizing it with learned potentials"}, "ground_state": {"method": "r²SCAN+U", "program": "dft", "energy_above_hull_meV_per_atom": 0, "magnetic_order": "ferromagnetic", "kind_of_order_is_decided_in_this_method": false}, "notes_on_the_results": {"notes": ["In 10²¹ V/m², Vzz comes out as +33.0 (asymmetry 0.80) at Np. That isn't given as a value, since the f shell may be partly filled, and this calculation can't be relied on for which of its orbitals are filled.", "Where the asymmetry is near 1, Vzz's sign and axis say little.", "The remaining notes are on the crystal's structure and ground state.", "The magnetic order is undecided, since the lowest states are too close to rank with confidence.", "The electrons with a U may settle in several states, and this is the lowest that a search found in this cell."]}, "run_times": {"this_property": ["r²SCAN+U single point with electric field gradients (28 atoms, 90 k-points, spin-polarised): 45 s on 16 vCPUs (Intel Xeon)."]}}